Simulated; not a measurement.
{"property": "XPS core-level shifts at a defect", "host": "α-quartz SiO₂", "formula": "SiO2", "space_group": "P3_221", "defect": "Al on a site of Si next to an interstitial Li", "symbol": "Al_Si–Li_i(0)", "charge": 0, "series": ["Core-level shifts of Li in α-quartz SiO₂", "Core-level shifts of Al in α-quartz SiO₂", "Core-level shifts of the host's atoms around a guest on a site of Si next to an interstitial Li in α-quartz SiO₂"], "method": "Every value is calculated by DFT, and not measured, in the plane-wave PAW program VASP 6.6.1. The cell has 144 sites, on a lattice from r²SCAN in our DFT code, with one mean-value k-point, a cutoff of 410 eV and the PAW files Al_GW, Li_GW, O and Si_GW. The start is the lowest state of this charge in an earlier search of many sites, shapes and spins, in r²SCAN and HSE06. Its relaxation is in the meta-GGA r²SCAN, as a closed shell. That state's bonds, charges and core levels are used to choose at most three atoms, within 5.5 Å of the defect. On that structure, r²SCAN, the screened hybrid HSE06 and the GGA PBEsol give each one's binding energy as the difference of two total energies (ΔSCF), without and with a whole core hole. Its electron leaves the cell, the valence electrons relax, and the atoms and the other core electrons are held. The hole has no spin, and there is no spin–orbit coupling. Such an energy holds a constant of the PAW file, so only its shift is given, from a reference in the same supercell. Our own code aligns each cell with the perfect one by its far atoms' core levels, and takes out the potential of a charged defect's images, as Kumagai and Oba's point charges (Phys. Rev. B 89, 195205) in the crystal's calculated static permittivity. Bader charges are from critic2, with the smooth valence density summed in the whole density's basins, so they can differ from all-electron ones. The warm-ups start from neutral atoms' density, which in a charged cell draws a harmless warning from VASP's mixer (BRMIX).", "definitions": "A positive shift is to a higher binding energy. It's that between two peaks of one sample, with one Fermi level, in the limit of few defects. A defect that moves the Fermi level also moves all the peaks together, which isn't counted. A charged defect's own potential is counted, with no screening by free carriers or by a nearby defect of the other sign. The initial-state part is from the Kohn–Sham core level in the ground state, and the screening part is the rest, which is negative where the electrons screen the hole better than at the reference. The final state is the one that an SCF with a closed shell reached, and there are no satellites, widths or intensities. Few atoms lie beside a dilute defect, so a shift doesn't show that its peak could be seen. A small v is a vacancy.", "lab_check": "This method missed its lab check, whose mark was a mean miss of 25%. On 36 shifts of a host's atom with one or two known bonds changed, r²SCAN's mean miss was 0.63 eV, or 56% of the measured shifts' mean size (59% in HSE06 and 52% in PBEsol). Of the 34 that were measured at 0.3 eV or more, it gave 33 the right sign and 1 almost no shift, but it gave the smaller shift of Si–H in silicon the wrong sign. All are lines of O, C, Si, Ge or As, so no metal's line was checked, and none was measured at a lone defect in a bulk crystal. They are of the same bond at a surface, at an interface or in a film, where its strain, screening and charge differ. Our shift was too large in 13 of the 14 where our defect was charged (mostly O–H), and too small in 15 of the 22 where it was neutral. On 6 shifts between two forms of a guest, mostly in heavily doped or implanted samples, r²SCAN's mean miss was 2.55 eV (89%), with every sign right. Most of that miss is from two shifts in SiO₂ between forms of opposite charge, which it made about 2.5 times too large.", "known_error": "In our tests in r²SCAN, a cell about twice as large moved 35 shifts at 16 charged defects by a mean 0.02 eV (1.5% of their mean size) and at most 0.08, and 12 shifts at 6 neutral ones by a mean 0.04 eV (6%) and at most 0.15, at a deep defect in silicon. A cutoff of 600 eV with harder PAW files for the light elements moved 20 shifts by a mean 0.01 eV (0.7%). Like atoms' core levels in the perfect cells differ by up to 0.04 eV, and mostly by under 0.01, so a shift of under 0.1 eV means little. Searching 61 defects again, with three times the random moves, found a lower state at 7 of their 183 stable charges (4%).", "notes": ["In our tests on a few gas molecules, the frozen core of this PAW file for Al put two Al 2p shifts a mean 0.15 eV (12%) off all-electron ΔSCF's in PySCF."], "lines": [{"line": "Li 1s", "atom": "Li1", "which": "the defect's own Li", "neighbours_in_r²SCAN": "4 O at 1.91 to 2.00 Å, 1 Al at 2.60 Å and 1 Si at 2.61 Å", "Bader_charge_in_r²SCAN_e": 0.86, "against": "the line of Li_i(+1) in the same crystal", "shift_eV": {"r²SCAN": -1.49, "HSE06": -1.51, "PBEsol": -1.46}, "agreement_between_methods": "The three methods agree on the sign. They span 0.05 eV, or 3% of their mean size.", "parts_in_r²SCAN_eV": {"initial_state": -1.45, "screening": -0.04}, "alignment_and_images_included_in_r²SCAN_eV": -0.75, "reference_sites_in_r²SCAN": [{"neighbours": "4 O at 1.95 to 1.98 Å and 2 Si at 2.55 to 2.60 Å", "Bader_charge_e": 0.87}]}, {"line": "Al 2p", "atom": "Al2", "which": "the defect's own Al", "neighbours_in_r²SCAN": "4 O at 1.70 to 1.77 Å and 1 Li at 2.60 Å", "Bader_charge_in_r²SCAN_e": 2.49, "against": "the line of Al_Si(-1) in the same crystal", "shift_eV": {"r²SCAN": 1.35, "HSE06": 1.37, "PBEsol": 1.32}, "agreement_between_methods": "The three methods agree on the sign. They span 0.05 eV, or 4% of their mean size.", "parts_in_r²SCAN_eV": {"initial_state": 1.35, "screening": 0.0}, "alignment_and_images_included_in_r²SCAN_eV": 0.75, "reference_sites_in_r²SCAN": [{"neighbours": "4 O at 1.73 Å", "Bader_charge_e": 2.49}]}, {"line": "O 1s", "atom": "O5", "which": "the O whose bonds the defect changes most, or one of several such, which is on or near a site of its own, 1.8 Å from the nearest part of the defect", "neighbours_in_r²SCAN": "1 Si at 1.60 Å, 1 Al at 1.77 Å and 1 Li at 1.92 Å", "Bader_charge_in_r²SCAN_e": -1.62, "against": "the line of O in the perfect crystal", "shift_eV": {"r²SCAN": -0.74, "HSE06": -0.74, "PBEsol": -0.7}, "agreement_between_methods": "The three methods agree on the sign. They span 0.04 eV, or 6% of their mean size.", "parts_in_r²SCAN_eV": {"initial_state": -0.64, "screening": -0.1}, "alignment_and_images_included_in_r²SCAN_eV": 0.0, "reference_sites_in_r²SCAN": [{"neighbours": "2 Si at 1.61 to 1.62 Å", "Bader_charge_e": -1.62}]}], "structure_in_r²SCAN": {"shape": "One Li lies between the sites, with 4 O at 1.91 to 2.00 Å, 1 Al at 2.60 Å and 1 Si at 2.61 Å. One Al lies on a 4-fold site of Si, with 4 O at 1.70 to 1.77 Å and 1 Li at 2.60 Å. Those two atoms are 2.60 Å apart.", "largest_force_eV_per_Å": 0.02, "triplet_above_the_closed_shell_at_this_structure_and_k_point_eV": 6.78, "nearest_and_most_shifted_atoms": {"columns": "atom, x, y and z (Å from the defect's middle), Bader charge (e), and initial-state shift (eV; Al 2p, Li 1s, O 1s and Si 2p) from its own site in the perfect crystal, or for one of the defect's own atoms from its reference", "rows": ["Li1 1.299 0.001 0.001 +0.86 -1.45", "Al2 -1.299 0.000 -0.001 +2.49 +1.35", "O3 -2.240 -1.250 -0.674 -1.61 -1.24", "O4 -2.227 1.260 0.670 -1.61 -1.23", "O5 -0.104 0.631 -1.143 -1.62 -0.64", "O6 -0.102 -0.637 1.139 -1.63 -0.63", "O7 2.858 -1.075 -0.644 -1.63 +0.77", "O8 2.857 1.081 0.645 -1.63 +0.78", "Si9 3.906 0.002 0.000 +3.22 +0.58", "Si10 0.329 2.007 -1.837 +3.22 -0.26", "Si11 0.327 -2.019 1.825 +3.22 -0.27", "O12 1.829 1.802 -2.424 -1.62 -0.01", "O13 1.833 -1.828 2.405 -1.62 +0.01", "Si14 -2.171 -2.333 -1.828 +3.22 -0.60", "Si15 -2.158 2.344 1.824 +3.22 -0.58", "Si16 2.792 -2.246 -1.802 +3.23 +0.34"]}, "references": {"Al_Si(-1)": "One Al lies on a 4-fold site of Si, with 4 O at 1.73 Å.", "Li_i(+1)": "One Li lies between the sites, with 4 O at 1.95 to 1.98 Å and 2 Si at 2.55 to 2.60 Å."}, "primitive_cell_Å": ["4.9192 0.0000 0.0000", "-2.4596 4.2602 0.0000", "0.0000 0.0000 5.4160"], "supercell_matrix": [[-2, 1, 0], [-2, -3, 0], [2, 1, 2]], "nearest_image_Å": 13}, "run_times": ["r²SCAN relaxation in VASP, with core levels and a triplet's single point, 2 runs (145 atoms): 736 to 1,173 s each on 16 vCPUs (Intel Xeon).", "r²SCAN relaxation of the perfect cell in VASP, with core levels and Bader charges (144 atoms): 271 s on 16 vCPUs (Intel Xeon).", "r²SCAN relaxation in VASP, with core levels, a triplet's single point and Bader charges (144 atoms): 1,072 s on 16 vCPUs (AMD EPYC).", "r²SCAN single point in VASP, and its Bader charges in critic2, 4 runs (144 to 145 atoms): 191 to 239 s each on 16 vCPUs (AMD EPYC, Intel Xeon).", "r²SCAN single points without a core hole and with each, in VASP, from a semilocal warm-up, 4 runs (144 to 145 atoms): 248 to 675 s each on 16 vCPUs (AMD EPYC).", "HSE06 single point without a core hole, in VASP, from a semilocal warm-up, 4 runs (144 to 145 atoms): 608 to 873 s each on 16 vCPUs (AMD EPYC, Intel Xeon).", "HSE06 single point with a core hole, in VASP, from a semilocal warm-up, 6 runs (144 to 145 atoms): 659 to 1,044 s each on 16 vCPUs (AMD EPYC, Intel Xeon).", "PBEsol single points without a core hole and with each, in VASP, from a semilocal warm-up, 4 runs (144 to 145 atoms): 157 to 404 s each on 16 vCPUs (AMD EPYC).", "PBEsol single point without a core hole, in VASP, from a semilocal warm-up (144 atoms): 74 s on 16 vCPUs (Intel Xeon)."]}